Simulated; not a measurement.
{"material": "amorphous SiO₂/largely crystalline HfO₂ with an oxide layer of 75% Ta and 25% Ga", "family": "dipole layers between amorphous silica and largely crystalline hafnia", "design": {"dopant": "Ga", "codopant": "Ta", "share": 75}, "added_cations_1e14_per_cm2": {"Ga": 1.81, "Ta": 5.44}, "method": "Learned potentials made this structure. NEP89 quenched the two films, and PET-MAD relaxed them, and then, with every mass set to 25 u, melted the middle of the stack at 5000 K, held it at 3200 K for 4.5 ps, cooled it to 1400 K in 9 ps and then to 100 K, and relaxed it. r²SCAN at 500 eV (PAW, Γ point, dipole correction) then relaxed it for up to 12 steps, towards 0.12 eV/Å. Atoms tagged 0 stayed where the potentials put them, and those tagged 2 moved as one body. The undoped stacks' and crystalline oxides' values were calculated beforehand in the DFT code, with the same PAW files. A threshold shift is the vacuum step of a blank, which is the same stack with a layer of HfO₂, less this stack's.", "check_against_measurements": "This method missed its check: for six elements, differences between mean shifts were 0.32 V off, where 0.25 was allowed and predicting no change gives 0.44. That supports a large change's direction, and not its size. The other quantities are unchecked. No measured shift was compared for Ga.", "limits": "There is no silicon channel, gate metal or fixed charge, and the layer was put at the interface by hand. The potentials have no explicit long-range electrostatics. PET-MAD's energies favour large dipoles more than r²SCAN's do, so it probably exaggerates differences between layers. The slab's free faces can set its gap. The melt's height is fixed by an assumed volume for each oxide, which the added thickness mostly repeats.", "note": "This is one small glass. Its step scatters from glass to glass by 0.6 to 1.2 V, depending on the layer, so only the mean of many is a prediction. A state's shares are as the DFT code divides it among the atoms, and another division would give other shares.", "zero_of_the_shifts": "The blank only adds HfO₂ to HfO₂, which should shift nothing, yet its vacuum step lies 0.26 ± 0.05 V from that of the stack with no layer, for an unknown cause. So the zero of these shifts is unsure by about that much, and those from the blank were mostly more negative than the measured ones. This layer's mean shift is negative from the blank and positive from the stack with no layer, so the calculation doesn't show which way it moves a threshold.", "threshold_shift_of_all_cells_V": {"mean": -0.124, "standard_error": 0.075, "cells": 127, "mean_from_the_stack_with_no_layer": 0.145}, "r2SCAN": {"vacuum_step_hafnia_less_silica_eV": -1.709, "slab_gap_eV": 3.842, "highest_filled_state_shares": {"O": 0.95, "Si": 0.03, "Hf": 0.0, "Ta": 0.01, "Ga": 0.01}, "lowest_empty_state_shares": {"O": 0.34, "Si": 0.0, "Hf": 0.06, "Ta": 0.6, "Ga": 0.0}, "threshold_shift_V": 0.292, "largest_force_left_eV_per_angstrom": 0.077, "dopants": {"Ga": {"effective_coordination_number": 3.93, "oxygen_bond_angstrom": 1.835, "share_of_its_oxygens_on_Si": 0.5, "share_of_its_oxygens_on_Hf": 0.38}, "Ta": {"effective_coordination_number": 4.95, "oxygen_bond_angstrom": 1.938, "share_of_its_oxygens_on_Si": 0.21, "share_of_its_oxygens_on_Hf": 0.5}}, "Si_O_Si_bridges": 42, "oxygens_on_one_Si": 12, "O_O_bonds": 0}, "structure_from_the_learned_potentials": {"cell_angstrom": [10.5, 10.5, 30.0], "elements": "O O O O O O Si O O O O O Si Si O O Si O O Si O O Si Si O O O Si O Si Si O O O O O Si O O O Si O O Si Si Si O Si Si Si Si Si O O Si Si O O O O O Si O O Si O O O O O O O Hf O Hf Hf O Hf Hf Hf O Hf O O O O O O O Hf Hf O Hf Hf O O O O Hf O O O Hf O O O O Hf O O O O O Hf O O O Hf Hf Hf O Hf O O O Hf Hf O O O O O O O O O O Hf Hf O O O Hf O O Ta Ga Ta O O Ta Ga Ta Ta O O O O O O O O O O O Ta O O O O", "tags": "11011101000011110100001111110101011001101010001011111001111110011000000121112121222212212121211121221121211211122111211112222122112212222121112211111111111111111111111111", "positions_angstrom": [[3.725, 6.344, 15.632], [0.432, 3.496, 15.932], [5.738, 10.232, 6.54], [8.773, 8.253, 16.804], [2.624, 0.902, 13.912], [3.829, 0.544, 11.339], [6.43, 6.566, 7.768], [9.884, 5.318, 12.78], [1.25, 0.537, 7.653], [0.655, 1.933, 5.533], [3.642, 8.702, 6.978], [6.142, 5.999, 9.29], [4.7, 3.958, 11.953], [4.954, 6.537, 10.247], [10.054, 1.334, 9.331], [4.79, 7.157, 13.429], [0.728, 7.141, 8.169], [2.224, 1.777, 9.722], [9.621, 7.134, 5.623], [8.644, 1.46, 8.507], [10.139, 5.967, 7.927], [3.02, 0.403, 5.86], [4.76, 2.827, 16.937], [7.606, 0.042, 12.871], [5.646, 4.119, 16.522], [7.238, 1.173, 11.756], [9.064, 10.064, 12.375], [3.118, 7.442, 13.178], [0.461, 9.756, 5.427], [6.231, 7.61, 12.624], [0.999, 1.764, 8.69], [4.288, 5.314, 11.105], [2.16, 6.698, 7.517], [0.97, 7.428, 9.771], [5.687, 3.135, 10.966], [4.944, 6.432, 7.054], [1.363, 0.512, 6.037], [7.756, 2.431, 9.494], [8.076, 4.419, 14.435], [7.773, 0.113, 8.281], [3.214, 0.465, 9.824], [8.379, 9.39, 6.111], [7.993, 3.837, 11.819], [7.14, 9.61, 7.168], [4.124, 10.233, 6.918], [3.674, 7.267, 7.689], [3.536, 2.901, 12.382], [10.28, 2.947, 6.518], [1.793, 8.494, 10.69], [0.299, 6.38, 13.6], [10.38, 9.363, 12.914], [7.219, 2.62, 11.018], [6.737, 9.106, 12.949], [0.056, 8.493, 7.574], [9.87, 8.713, 6.121], [3.788, 1.334, 12.807], [10.164, 7.796, 13.198], [0.932, 9.416, 11.701], [5.347, 4.42, 13.363], [2.929, 7.757, 11.602], [5.112, 1.009, 13.646], [9.252, 5.818, 6.57], [8.962, 2.128, 7.056], [5.729, 7.646, 11.114], [8.274, 5.0, 12.914], [9.746, 4.379, 5.927], [3.961, 7.389, 9.284], [6.796, 8.162, 7.831], [7.65, 5.815, 6.976], [4.055, 0.388, 8.411], [0.745, 3.134, 7.833], [2.426, 9.569, 9.694], [5.189, 6.736, 23.042], [5.141, 1.74, 20.846], [5.357, 0.641, 19.026], [8.755, 5.669, 19.324], [5.189, 2.852, 24.516], [6.966, 8.466, 20.441], [3.439, 4.148, 24.146], [1.697, 5.865, 19.358], [1.689, 2.853, 24.518], [6.94, 9.399, 24.143], [10.439, 0.369, 22.757], [6.939, 2.898, 22.561], [8.633, 9.578, 20.713], [5.192, 8.104, 24.514], [5.189, 0.045, 24.568], [4.598, 2.628, 18.565], [3.437, 2.898, 22.561], [3.328, 8.828, 20.499], [3.439, 9.399, 24.143], [10.345, 9.857, 18.842], [6.937, 4.148, 24.146], [0.088, 3.174, 20.461], [1.597, 6.205, 17.292], [8.381, 2.753, 16.867], [3.439, 0.37, 22.754], [9.027, 5.583, 17.227], [8.687, 6.735, 23.044], [10.443, 8.149, 22.557], [1.855, 4.369, 20.785], [8.682, 1.711, 20.974], [10.44, 9.396, 24.145], [1.724, 1.769, 20.877], [3.44, 5.621, 22.756], [1.189, 8.461, 16.331], [5.244, 6.999, 20.747], [1.689, 6.734, 23.041], [5.445, 1.341, 16.723], [8.703, 4.198, 20.709], [8.712, 7.016, 20.904], [8.69, 8.104, 24.514], [8.689, 0.045, 24.573], [6.923, 3.148, 20.493], [3.407, 3.018, 16.098], [7.149, 7.126, 18.879], [10.44, 2.896, 22.564], [8.686, 0.572, 19.291], [10.408, 8.505, 20.456], [3.428, 3.17, 20.284], [1.593, 7.126, 20.937], [5.19, 1.485, 23.043], [3.44, 8.148, 22.559], [1.689, 5.294, 24.569], [5.189, 5.294, 24.57], [5.386, 5.418, 15.05], [1.689, 1.485, 23.045], [8.69, 2.854, 24.518], [3.602, 5.127, 18.948], [5.179, 4.348, 20.693], [8.686, 5.294, 24.572], [6.938, 5.621, 22.756], [2.846, 7.749, 18.884], [6.943, 8.149, 22.558], [1.689, 8.103, 24.512], [6.942, 0.373, 22.755], [1.69, 0.044, 24.571], [1.457, 0.659, 19.025], [10.438, 4.148, 24.147], [5.02, 7.201, 17.745], [1.561, 9.712, 20.667], [6.975, 9.731, 18.645], [8.691, 1.486, 23.046], [10.437, 5.621, 22.758], [6.165, 9.385, 15.981], [2.026, 10.141, 15.191], [1.784, 2.683, 16.791], [6.854, 8.056, 16.973], [3.482, 9.295, 16.383], [10.209, 1.855, 18.963], [3.126, 7.558, 16.935], [6.041, 0.561, 15.16], [5.365, 5.787, 19.278], [10.372, 7.198, 16.809], [10.341, 7.181, 18.868], [10.366, 6.196, 15.171], [3.409, 10.493, 19.087], [5.258, 9.575, 20.526], [7.66, 0.643, 14.358], [1.928, 6.301, 13.441], [0.046, 4.696, 19.114], [7.324, 6.381, 12.832], [7.066, 1.781, 19.042], [1.604, 0.77, 16.765], [6.749, 6.722, 15.685], [9.154, 4.058, 16.024], [0.342, 10.048, 14.316], [2.052, 2.686, 18.643], [6.913, 4.681, 18.999], [2.722, 8.719, 14.04]]}, "structure_after_r2SCAN": {"cell_angstrom": [10.5, 10.5, 30.0], "elements": "O O O O O O Si O O O O O Si Si O O Si O O Si O O Si Si O O O Si O Si Si O O O O O Si O O O Si O O Si Si Si O Si Si Si Si Si O O Si Si O O O O O Si O O Si O O O O O O O Hf O Hf Hf O Hf Hf Hf O Hf O O O O O O O Hf Hf O Hf Hf O O O O Hf O O O Hf O O O O Hf O O O O O Hf O O O Hf Hf Hf O Hf O O O Hf Hf O O O O O O O O O O Hf Hf O O O Hf O O Ta Ga Ta O O Ta Ga Ta Ta O O O O O O O O O O O Ta O O O O", "tags": "11011101000011110100001111110101011001101010001011111001111110011000000121112121222212212121211121221121211211122111211112222122112212222121112211111111111111111111111111", "positions_angstrom": [[3.685, 6.376, 15.577], [0.35, 3.553, 15.812], [5.738, 10.232, 6.54], [8.679, 8.328, 16.686], [2.58, 0.91, 13.823], [3.834, 0.535, 11.312], [6.43, 6.566, 7.768], [9.804, 5.342, 12.714], [1.25, 0.537, 7.653], [0.655, 1.933, 5.533], [3.642, 8.702, 6.978], [6.142, 5.999, 9.29], [4.647, 3.958, 11.886], [4.947, 6.536, 10.228], [10.052, 1.336, 9.33], [4.72, 7.175, 13.388], [0.728, 7.141, 8.169], [2.221, 1.771, 9.72], [9.621, 7.134, 5.623], [8.644, 1.46, 8.507], [10.139, 5.967, 7.927], [3.02, 0.403, 5.86], [4.695, 2.908, 16.828], [7.554, 0.05, 12.825], [5.602, 4.179, 16.418], [7.183, 1.178, 11.709], [8.982, 10.029, 12.299], [3.043, 7.449, 13.145], [0.461, 9.756, 5.427], [6.168, 7.637, 12.6], [0.999, 1.764, 8.69], [4.248, 5.322, 11.057], [2.16, 6.698, 7.517], [0.947, 7.426, 9.768], [5.633, 3.129, 10.905], [4.944, 6.432, 7.054], [1.363, 0.512, 6.037], [7.745, 2.441, 9.47], [7.98, 4.442, 14.379], [7.773, 0.113, 8.281], [3.208, 0.459, 9.806], [8.379, 9.39, 6.111], [7.921, 3.849, 11.776], [7.14, 9.61, 7.168], [4.124, 10.233, 6.918], [3.674, 7.267, 7.689], [3.463, 2.92, 12.298], [10.28, 2.947, 6.518], [1.76, 8.516, 10.659], [0.238, 6.387, 13.533], [10.328, 9.388, 12.838], [7.168, 2.622, 10.974], [6.657, 9.132, 12.942], [0.056, 8.493, 7.574], [9.87, 8.713, 6.121], [3.749, 1.368, 12.743], [10.152, 7.82, 13.134], [0.887, 9.463, 11.636], [5.287, 4.422, 13.293], [2.884, 7.786, 11.58], [5.074, 1.122, 13.601], [9.252, 5.818, 6.57], [8.962, 2.128, 7.056], [5.693, 7.668, 11.088], [8.2, 5.014, 12.859], [9.746, 4.379, 5.927], [3.961, 7.389, 9.284], [6.796, 8.162, 7.831], [7.65, 5.815, 6.976], [4.055, 0.388, 8.411], [0.745, 3.134, 7.833], [2.416, 9.569, 9.662], [5.083, 6.918, 22.928], [5.03, 1.896, 20.735], [5.26, 0.759, 18.902], [8.651, 5.803, 19.236], [5.082, 3.034, 24.401], [6.874, 8.623, 20.324], [3.332, 4.33, 24.031], [1.606, 5.994, 19.272], [1.583, 3.035, 24.404], [6.834, 9.581, 24.029], [10.333, 0.551, 22.643], [6.833, 3.08, 22.447], [8.532, 9.74, 20.582], [5.085, 8.286, 24.399], [5.082, 0.226, 24.453], [4.515, 2.752, 18.455], [3.331, 3.079, 22.446], [3.232, 8.984, 20.385], [3.333, 9.581, 24.029], [10.251, 9.995, 18.722], [6.83, 4.33, 24.031], [-0.018, 3.312, 20.357], [1.512, 6.289, 17.198], [8.321, 2.799, 16.802], [3.333, 0.552, 22.64], [8.947, 5.646, 17.148], [8.581, 6.916, 22.929], [10.336, 8.331, 22.443], [1.77, 4.51, 20.676], [8.59, 1.869, 20.851], [10.333, 9.578, 24.03], [1.629, 1.923, 20.763], [3.334, 5.803, 22.642], [1.083, 8.527, 16.233], [5.148, 7.158, 20.644], [1.582, 6.916, 22.927], [5.374, 1.413, 16.651], [8.585, 4.345, 20.609], [8.615, 7.179, 20.796], [8.583, 8.285, 24.4], [8.582, 0.227, 24.458], [6.805, 3.29, 20.376], [3.352, 3.089, 15.971], [7.061, 7.25, 18.784], [10.334, 3.078, 22.449], [8.593, 0.728, 19.156], [10.307, 8.659, 20.334], [3.331, 3.3, 20.164], [1.486, 7.284, 20.829], [5.084, 1.667, 22.929], [3.334, 8.33, 22.444], [1.582, 5.476, 24.454], [5.082, 5.476, 24.456], [5.347, 5.469, 14.948], [1.583, 1.666, 22.931], [8.584, 3.036, 24.404], [3.509, 5.253, 18.825], [5.069, 4.5, 20.595], [8.579, 5.476, 24.457], [6.831, 5.802, 22.642], [2.776, 7.863, 18.784], [6.836, 8.331, 22.444], [1.582, 8.285, 24.398], [6.835, 0.554, 22.641], [1.584, 0.226, 24.457], [1.365, 0.79, 18.904], [10.332, 4.33, 24.033], [4.936, 7.31, 17.652], [1.46, 9.858, 20.552], [6.869, 9.841, 18.51], [8.585, 1.668, 22.932], [10.33, 5.803, 22.643], [6.046, 9.451, 15.865], [1.943, 10.192, 15.115], [1.725, 2.777, 16.664], [6.761, 8.15, 16.875], [3.38, 9.365, 16.315], [10.125, 1.997, 18.862], [3.033, 7.609, 16.84], [6.0, 0.639, 15.09], [5.263, 5.925, 19.189], [10.27, 7.268, 16.709], [10.248, 7.311, 18.756], [10.281, 6.21, 15.094], [3.313, 10.618, 18.982], [5.17, 9.728, 20.421], [7.63, 0.67, 14.304], [1.868, 6.286, 13.383], [-0.052, 4.84, 19.045], [7.245, 6.392, 12.807], [6.958, 1.905, 18.949], [1.529, 0.859, 16.671], [6.674, 6.789, 15.618], [9.083, 4.112, 15.956], [0.269, 10.109, 14.224], [1.97, 2.812, 18.518], [6.805, 4.813, 18.89], [2.621, 8.71, 14.016]]}, "run_times": ["melt and quench of 2 cells with the learned potential PET-MAD, 64 runs (170 atoms): 2,412 to 5,219 s each on 4 vCPUs (AMD EPYC, Intel Xeon).", "r²SCAN relaxation, 128 runs (170 atoms): 120 to 754 s each on 16 vCPUs (AMD EPYC, Intel Xeon).", "HSE06 single point, 4 runs (170 atoms): 473 to 785 s each on 16 vCPUs (AMD EPYC, Intel Xeon)."]}